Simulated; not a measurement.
{"formula": "BaZn(SeO3)2", "space_group": "P2_1/c", "property": "phonon spectrum", "method": {"name": "harmonic phonons by finite displacements in r²SCAN", "program": "The DFT code for the forces and phonopy 4.13 for the interpolation, with our own scripts for the force constants and sums", "known_error": "In our tests of r²SCAN on insulators without moments, the highest optical frequency at Γ, without any longitudinal shift, was typically 1.3% from the measured one (91 crystals) and the entropy at 298 K 1.2% (62), with nine in ten within about 6 and 4%, but one soft polar mode was 30% too low."}, "notes": ["The force constants are from frozen waves at 8 distinct wavevectors, on a superlattice that is at least 11 Å across.", "The LO–TO splitting is from Born charges and ε∞ found by perturbation theory with r²SCAN.", "The optical frequencies at Γ are without the shift of the longitudinal modes.", "The sums over the modes are given whether or not the crystal survives to each temperature, and leave out anharmonicity and thermal expansion.", "An instability between the calculated wavevectors could be missed, as could a weak one to a uniform strain.", "The Debye temperature is that of a Debye spectrum with the same mean frequency, and can lie far from the usual one, which rests on the sound waves.", "The dispersion's lines are in the reciprocal axes of the conventional cell, and run from Γ up to the wave that doubles the primitive cell. A point with * is interpolated, which is least sure for the lowest branches, and can make a real mode imaginary. At ζ = 0 the longitudinal modes have their shift for that direction. Only the lowest and the highest modes are listed, and … stands for the rest.", "Wavevectors q are in the reciprocal axes of the conventional cell.", "The remaining notes are on the crystal's structure and ground state.", "The gap in r²SCAN is typically 20 to 30% too narrow, by our tests."], "caution": "The crystal's structure or ground state is in some doubt; see the notes after the results.", "structure": {"cell": {"a": 5.552, "b": 16.6, "c": 8.53, "beta": 123.26}, "sites": [["Ba", "4e", 0.0237, 0.2186, 0.1482], ["Zn", "4e", 0.2616, 0.0806, 0.9044], ["Se", "4e", 0.2852, 0.5661, 0.1701], ["Se", "4e", 0.4508, 0.6326, 0.8362], ["O", "4e", 0.0849, 0.6491, 0.6904], ["O", "4e", 0.1079, 0.6533, 0.1036], ["O", "4e", 0.191, 0.5298, 0.3184], ["O", "4e", 0.3667, 0.0928, 0.1638], ["O", "4e", 0.4548, 0.2179, 0.5408], ["O", "4e", 0.4563, 0.1521, 0.8225]], "relaxed_in": "r²SCAN", "starting_structure": "a calculated one from the Materials Project"}, "values": {"has_imaginary_modes": false, "highest_frequency_cm-1": 864, "optical_frequencies_at_gamma_cm-1": [24, 34, 44, 46, 51, 52, 59, 64, 66, 66, 72, 74, 74, 76, 77, 78, 80, 86, 88, 90, 91, 91, 96, 100, 101, 101, 106, 107, 108, 111, 121, 121, 123, 123, 124, 127, 134, 134, 135, 138, 139, 143, 147, 148, 150, 151, 155, 159, 165, 167, 168, 171, 180, 232, 232, 238, 241, 246, 246, 247, 253, 269, 269, 269, 276, 279, 279, 279, 283, 355, 355, 356, 360, 360, 364, 373, 378, 414, 415, 419, 419, 457, 457, 459, 461, 488, 490, 495, 495, 500, 501, 504, 508, 670, 670, 671, 672, 706, 707, 721, 724, 739, 750, 753, 764, 774, 789, 793, 806, 837, 838, 838, 842, 843, 857, 858, 862], "highest_longitudinal_frequency_at_gamma_cm-1": 864, "frequencies_at_zone_boundary_cm-1": {"q = (0, 1/2, 0)": [17, 17, 18, 18, 32, 32, 46, 46, 61, 61, 65, 65, 67, 67, 75, 75, 77, 77, 79, 79, 82, 82, 94, 94, 96, 96, 100, 100, 105, 105, 108, 108, 115, 115, 122, 122, 123, 123, 132, 132, 136, 136, 140, 140, 148, 148, 151, 151, 153, 153, 165, 165, 168, 168, 176, 176, 232, 232, 240, 240, 246, 246, 253, 253, 269, 269, 272, 272, 280, 280, 282, 282, 356, 356, 359, 359, 362, 362, 376, 376, 415, 415, 419, 419, 458, 458, 462, 462, 491, 491, 499, 499, 501, 501, 510, 510, 670, 670, 672, 672, 707, 707, 725, 725, 744, 744, 767, 767, 779, 779, 802, 802, 837, 837, 843, 843, 857, 857, 863, 863], "q = (0, 1/2, 1/2)": [39, 39, 42, 42, 49, 49, 50, 50, 56, 56, 62, 62, 70, 70, 71, 71, 76, 76, 81, 81, 87, 87, 92, 92, 94, 94, 101, 101, 101, 101, 112, 112, 114, 114, 120, 120, 129, 129, 131, 131, 133, 133, 135, 135, 148, 148, 151, 151, 162, 162, 165, 165, 167, 167, 175, 175, 235, 235, 237, 237, 246, 246, 258, 258, 267, 267, 269, 269, 279, 279, 281, 281, 356, 356, 358, 358, 370, 370, 371, 371, 416, 416, 417, 417, 460, 460, 462, 462, 494, 494, 499, 499, 500, 500, 506, 506, 671, 671, 672, 672, 704, 704, 720, 720, 761, 761, 766, 766, 792, 792, 806, 806, 838, 838, 842, 842, 850, 850, 854, 854], "q = (1/2, 1/2, 1/2)": [39, 39, 52, 52, 54, 54, 59, 59, 62, 62, 71, 71, 71, 71, 81, 81, 84, 84, 87, 87, 88, 88, 97, 97, 98, 98, 100, 100, 105, 105, 108, 108, 114, 114, 116, 116, 124, 124, 131, 131, 133, 133, 141, 141, 152, 152, 158, 158, 164, 164, 167, 167, 183, 183, 183, 183, 225, 225, 227, 227, 257, 257, 261, 261, 268, 268, 276, 276, 292, 292, 297, 297, 352, 352, 353, 353, 358, 358, 366, 366, 424, 424, 425, 425, 449, 449, 451, 451, 486, 486, 488, 488, 504, 504, 508, 508, 704, 704, 714, 714, 732, 732, 739, 739, 752, 752, 755, 755, 783, 783, 784, 784, 837, 837, 840, 840, 847, 847, 851, 851], "q = (0, 0, 1/2)": [39, 39, 40, 40, 47, 47, 54, 54, 56, 56, 63, 63, 67, 67, 73, 73, 78, 78, 80, 80, 88, 88, 92, 92, 95, 95, 98, 98, 102, 102, 110, 110, 117, 117, 122, 122, 126, 126, 129, 129, 134, 134, 136, 136, 148, 148, 151, 151, 160, 160, 166, 166, 170, 170, 173, 173, 235, 235, 237, 237, 245, 245, 258, 258, 267, 267, 270, 270, 278, 278, 282, 282, 356, 356, 359, 359, 368, 368, 373, 373, 416, 416, 418, 418, 460, 460, 462, 462, 493, 493, 499, 499, 500, 500, 506, 506, 671, 671, 672, 672, 704, 704, 720, 720, 759, 759, 769, 769, 787, 787, 811, 811, 838, 838, 844, 844, 846, 846, 856, 856], "q = (1/2, 0, 0)": [40, 48, 48, 55, 56, 59, 61, 63, 67, 69, 70, 71, 72, 75, 77, 78, 79, 82, 82, 83, 88, 88, 91, 94, 95, 96, 102, 103, 105, 107, 109, 113, 116, 116, 117, 120, 121, 124, 127, 128, 130, 134, 138, 138, 156, 158, 161, 164, 164, 170, 170, 171, 182, 185, 186, 189, 224, 224, 225, 226, 253, 255, 268, 270, 270, 273, 274, 276, 286, 286, 292, 295, 350, 350, 351, 352, 360, 362, 362, 364, 422, 424, 426, 429, 450, 451, 452, 452, 483, 484, 488, 489, 501, 502, 511, 512, 699, 702, 705, 706, 721, 721, 731, 742, 744, 752, 755, 758, 779, 789, 800, 802, 836, 839, 840, 842, 845, 851, 852, 852], "q = (1/2, 0, 1/2)": [42, 42, 49, 49, 56, 56, 57, 57, 59, 59, 70, 70, 76, 76, 80, 80, 84, 84, 86, 86, 90, 90, 95, 95, 98, 98, 100, 100, 105, 105, 109, 109, 114, 114, 116, 116, 123, 123, 131, 131, 133, 133, 141, 141, 152, 152, 159, 159, 162, 162, 168, 168, 183, 183, 183, 183, 225, 225, 226, 226, 256, 256, 261, 261, 268, 268, 276, 276, 291, 291, 297, 297, 353, 353, 353, 353, 358, 358, 366, 366, 424, 424, 426, 426, 449, 449, 452, 452, 486, 486, 488, 488, 504, 504, 508, 508, 703, 703, 716, 716, 730, 730, 740, 740, 752, 752, 755, 755, 782, 782, 786, 786, 837, 837, 840, 840, 848, 848, 851, 851], "q = (1/2, 1/2, 0)": [44, 44, 50, 50, 59, 59, 63, 63, 68, 68, 70, 70, 73, 73, 77, 77, 81, 81, 83, 83, 85, 85, 92, 92, 99, 99, 103, 103, 107, 107, 110, 110, 115, 115, 119, 119, 120, 120, 128, 128, 132, 132, 138, 138, 158, 158, 163, 163, 164, 164, 172, 172, 183, 183, 188, 188, 224, 224, 225, 225, 254, 254, 269, 269, 272, 272, 275, 275, 286, 286, 294, 294, 350, 350, 351, 351, 361, 361, 363, 363, 423, 423, 428, 428, 450, 450, 452, 452, 483, 483, 489, 489, 502, 502, 511, 511, 700, 700, 706, 706, 721, 721, 736, 736, 748, 748, 757, 757, 783, 783, 802, 802, 838, 838, 840, 840, 848, 848, 852, 852]}, "dispersion_cm-1": {"(ζ, 0, 0)": {"ζ = 0": [0, 0, 0, 24, 34, 44, 46, 51, 52, 63, 64, 66, 66, 72, 74, 74, 76, "…", 843, 845, 857, 862, 862], "ζ = 1/4*": [28, 29, 41, 42, 47, 48, 53, 55, 58, 64, 67, 68, 69, 72, 76, "…", 844, 844, 853, 855, 856], "ζ = 1/2": [40, 48, 48, 55, 56, 59, 61, 63, 67, 69, 70, 71, 72, 75, 77, "…", 842, 845, 851, 852, 852]}, "(0, ζ, 0)": {"ζ = 0": [0, 0, 0, 24, 34, 44, 46, 51, 52, 59, 64, 66, 67, 72, 74, 74, 76, "…", 843, 857, 858, 862, 864], "ζ = 1/4*": [9, 10, 14, 22, 31, 42, 45, 48, 55, 61, 65, 65, 67, 71, 73, "…", 843, 857, 858, 863, 864], "ζ = 1/2": [17, 17, 18, 18, 32, 32, 46, 46, 61, 61, 65, 65, 67, 67, 75, 75, 77, 77, 79, 79, 82, 82, 94, 94, 96, 96, 100, 100, 105, 105, "…", 802, 802, 837, 837, 843, 843, 857, 857, 863, 863]}, "(0, 0, ζ)": {"ζ = 0": [0, 0, 0, 24, 34, 44, 46, 51, 52, 61, 64, 66, 66, 72, 74, 74, 76, "…", 843, 846, 857, 858, 862], "ζ = 1/4*": [22, 26, 35, 35, 37, 42, 50, 52, 58, 60, 61, 62, 66, 68, 71, "…", 843, 846, 853, 856, 859], "ζ = 1/2": [39, 39, 40, 40, 47, 47, 54, 54, 56, 56, 63, 63, 67, 67, 73, 73, 78, 78, 80, 80, 88, 88, 92, 92, 95, 95, 98, 98, 102, 102, "…", 811, 811, 838, 838, 844, 844, 846, 846, 856, 856]}}, "density_of_states": {"bin_width_cm-1": 50, "percent_of_modes": [4, 18, 16, 8, 4, 9, 0, 7, 3, 7, 3, 0, 0, 2, 5, 5, 5, 2]}, "mean_frequency_cm-1": 326, "mean_frequency_by_element_cm-1": {"Ba": 91, "Zn": 177, "Se": 250, "O": 415}, "debye_temperature_of_the_mean_frequency_K": 625, "widest_gap_cm-1": 156, "branch_groups": [{"branches": 56, "range_cm-1": [0, 189], "kinetic_energy_percent": {"O": 36, "Se": 29, "Ba": 21, "Zn": 14}}, {"branches": 16, "range_cm-1": [223, 300], "kinetic_energy_percent": {"O": 72, "Zn": 18}}, {"branches": 8, "range_cm-1": [350, 378], "kinetic_energy_percent": {"O": 84, "Se": 14}}, {"branches": 4, "range_cm-1": [414, 429], "kinetic_energy_percent": {"O": 82, "Se": 13}}, {"branches": 4, "range_cm-1": [449, 467], "kinetic_energy_percent": {"O": 91}}, {"branches": 8, "range_cm-1": [483, 514], "kinetic_energy_percent": {"O": 78, "Se": 17}}, {"branches": 16, "range_cm-1": [670, 811], "kinetic_energy_percent": {"O": 85, "Se": 15}}, {"branches": 8, "range_cm-1": [835, 864], "kinetic_energy_percent": {"O": 87, "Se": 13}}], "zero_point_energy_meV_per_atom": 60.6, "vibrational_free_energy_meV_per_atom": {"50 K": 60, "100 K": 57, "200 K": 42, "298 K": 18, "600 K": -89, "1000 K": -287}, "vibrational_entropy_J_per_K_mol_atoms": {"50 K": 3.5, "100 K": 9.5, "200 K": 19.0, "298 K": 26.2, "600 K": 41.3, "1000 K": 53.4}, "isochoric_heat_capacity_J_per_K_mol_atoms": {"50 K": 6.0, "100 K": 11.1, "200 K": 16.5, "298 K": 19.5, "600 K": 23.1, "1000 K": 24.2}, "isochoric_specific_heat_at_298_K_J_per_g_K": 0.428, "mean_on_site_force_constant_N_per_m": {"Ba": 82, "Zn": 172, "Se": 566, "O": 227}, "rms_displacement_along_one_axis_at_298_K_Å": {"Ba": 0.113, "Zn": 0.121, "Se": 0.11, "O": 0.141}, "rms_displacement_along_one_axis_at_0_K_Å": {"Ba": 0.041, "Zn": 0.048, "Se": 0.043, "O": 0.069}, "rms_displacement_by_axis_at_298_K_Å": {"Ba": {"a": 0.115, "b": 0.12, "c": 0.105}, "Zn": {"a": 0.11, "b": 0.122, "c": 0.116}, "Se": {"a": 0.109, "b": 0.114, "c": 0.108}, "O": {"a": 0.131, "b": 0.148, "c": 0.14}}}, "ground_state": {"method": "r²SCAN", "program": "dft", "energy_above_hull_meV_per_atom": 0, "magnetic_order": "none"}, "notes_on_the_results": {"notes": ["The zone's boundary is listed only where a wave doubles the cell. The softest mode there has 32% of its kinetic energy on Se, 32% on Ba, 21% on O and 15% on Zn.", "The remaining notes are on the crystal's structure and ground state.", "Learned potentials relaxed some other structures of this formula and put them higher, and DFT didn't calculate them, so one may still be lower."]}, "run_times": {"this_property": ["r²SCAN single point, 271 runs: from 16 s (40 atoms, 32 k-points) to 86 s (80 atoms, 16 k-points) on 16 vCPUs, summing to 2.9 h.", "r²SCAN DFPT permittivity and Born charges with their ground state (40 atoms, 16 k-points, further k-points of its own for the field's response): 46 s on 16 vCPUs (AMD EPYC).", "phonopy, phonon spectrum and thermal properties from given force constants (40 atoms): 15 s on 4 vCPUs (AMD EPYC).", "phonopy, phonon density of states from given force constants (40 atoms): 5 s on 4 vCPUs (AMD EPYC).", "phonopy, phonon dispersion from given force constants (40 atoms): 3 s on 4 vCPUs (AMD EPYC).", "Together these used 47 vCPU-hours."]}}